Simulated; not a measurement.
{"property": "binding energies and charge levels of a defect pair", "host": "SiGe, ordered as zinc blende (the real alloy is random)", "formula": "SiGe", "space_group": "F-43m", "defect": "Ga on a site of Si next to an interstitial O", "symbol": "Ga_Si–O_i", "method": "The defects' values and the gaps are calculated by DFT, and not measured. The main ones are the hybrid HSE06's, with r²SCAN's beside them where those were obtained. The program is the DFT code, a plane-wave PAW code, at 420 eV, with one mean-value k-point in each supercell. In every functional the cell is held at r²SCAN's lattice, and the host's sites and the distances between them are r²SCAN's. At each charge r²SCAN relaxed many starts in the small cell (sites, bonds made or broken, spins and random moves), and the best of those in the main cell. HSE06 then relaxed the best few at the charges that might be stable, with further starts where a carrier might settle on one atom. In the main cell the lowest states' energies add r²SCAN's change from that k-point to a 2×2×2 mesh. Charged cells have Kumagai and Oba's correction (Phys. Rev. B 89, 195205), by our own code, with the static permittivity. Band edges are the perfect crystal's in the same functional, a hybrid's from a coarse mesh plus r²SCAN's change to a fine one, and they aren't shifted to the measured gap. As a check of the size, r²SCAN's lowest structures were relaxed again in the large cell. There is no spin–orbit coupling, dispersion term or vibrational energy. Each run's spin is collinear and fixed. Open shells with no net spin were tried only on dangling bonds in a covalent crystal, or where some moments had turned over by themselves. Holes on separate anions were mostly tried only with parallel spins, so their net spin is undecided.", "known_error": "Against 60 measured levels of pairs, most of them in Si and none a deep one in an oxide, this method's HSE06 missed by 0.09 eV on average and by at most 0.42, so close levels or spins may be in the wrong order, and 14 of the 60 came out metastable or at or beyond a band's edge. Against 18 measured binding energies HSE06 missed by 0.21 eV on average and by at most 0.74, nearly always binding too strongly. Other functionals' values weren't checked against measurements. Levels in wide-gap oxides and nitrides are probably less sure, since they move with the share of exact exchange. The large cell moved about 95% of r²SCAN's levels and bindings by 0.09 eV or less, though it tends to move a layered host's further. Searching 61 defects again, with three times the random moves, found a lower state in HSE06 for 5 of them, by 0.2 to 0.5 eV, and at 7 of 183 stable charges.", "definitions": "The two parts are nearest neighbours of their kinds of site, and an interstitial lies beside its partner or on an atom beside it. A binding energy is the separate parts' energy less the pair's, so it's positive where they attract. At a fixed charge the parts share it in the cheapest way that their counted states allow, which may leave a hole (h⁺) or an electron (e⁻) to the crystal. At a given Fermi level each has its own stable charge, and electrons come and go at that level. A neutral defect is the lowest of its neutral state and its charged ones with their carriers given to the crystal, at the band's edge or self-trapped. Each charge has the lowest sites, shape and spin that were found for it, so a level may join states on unlike sites. Levels are thermodynamic. Stable charges, structures and unlabelled values are HSE06's. A level at or just beyond an edge is of a localised state, and may lie inside the real gap, above all where HSE06's is too narrow. Another functional's values are for the same charges, from its own valence band, and may lie outside its own gap. They're left out where no such state was obtained in it, or its lowest isn't counted. A state isn't counted if a carrier has over 30% of its weight spread on the far half of the atoms, so shallow, hydrogen-like levels are missing, and such a donor or acceptor shows as charged across the gap. Nor is one in which the host breaks down at an extreme charge, by joining its anions with more holes than the parts bring or by further atoms leaving their sites, though most that have a milder charge's shape do count, as do most pairs with v_O at +2. Such states weren't searched in full. A state's energy is its cell's less the perfect cell's, with its electrons exchanged at the valence band's top and no reservoir for its atoms. Its nearest atoms are in Å from its middle. An atom's moment is the spin in its share of the cell, which can be a neighbour's dangling bond's. A small v is a vacancy.", "notes_with_values_in_HSE06_unless_they_name_another_method": [], "band_gap_eV": {"HSE06": 1.1, "r2SCAN": 0.77}, "binding_energies": {"at_fixed_charge": [{"reaction": "Ga_Si(-1) + O_i(0) → Ga_Si–O_i(-1)", "binding_eV": {"HSE06": -0.02, "r2SCAN": -0.01, "r2SCAN_in_the_large_cell": -0.01}}], "by_fermi_level_in_HSE06": [{"fermi_level": "the valence band's top", "reaction": "Ga_Si(-1) + O_i(0) → Ga_Si–O_i(-1)", "binding_eV": {"HSE06": -0.02}}, {"fermi_level": "mid-gap", "reaction": "Ga_Si(-1) + O_i(0) → Ga_Si–O_i(-1)", "binding_eV": {"HSE06": -0.02}}, {"fermi_level": "the conduction band's bottom", "reaction": "Ga_Si(-1) + O_i(0) → Ga_Si–O_i(-1)", "binding_eV": {"HSE06": -0.02}}], "between_neutral_defects_in_HSE06": {"binding_eV": {"HSE06": -0.02}, "with_their_carriers_in_the_crystal": ["Ga_Si–O_i(-1)", "Ga_Si(-1)"]}}, "stable_charges_in_HSE06": [-1], "charge_transition_levels": [], "parts_alone": {"Ga_Si": {"stable_charges_in_HSE06": [-1], "charge_transition_levels": []}, "O_i": {"stable_charges_in_HSE06": [0], "charge_transition_levels": []}}, "states": [{"method": "HSE06, with r²SCAN's change to the finer mesh in its energy", "charge": 1, "stable_for_fermi_levels_eV": null, "net_spin_μB": 0, "structure": "One O lies between the sites, with 1 Ga at 1.87 Å and 2 Ge at 1.95 Å. One Ga lies 0.70 Å from a 4-fold site of Si, with 1 O at 1.87 Å and 4 Ge at 2.36 to 3.04 Å. Those two atoms are 1.87 Å apart.", "energy_eV": {"HSE06": -3712.536}, "of_which_Kumagai_Oba_correction_eV": 0.118}, {"method": "HSE06, with r²SCAN's change to the finer mesh in its energy", "charge": 0, "stable_for_fermi_levels_eV": null, "net_spin_μB": 1, "structure": "One O lies between the sites, with 1 Ge at 1.78 Å and 1 Ga at 1.81 Å. One Ga lies 0.43 Å from a 4-fold site of Si, with 1 O at 1.81 Å and 3 Ge at 2.39 to 2.60 Å. Those two atoms are 1.81 Å apart. Its largest moments, in μB, are 0.29 on Ge and 0.14 on Ga.", "energy_eV": {"HSE06": -3712.118}, "of_which_Kumagai_Oba_correction_eV": 0}, {"method": "HSE06, with r²SCAN's change to the finer mesh in its energy", "charge": -1, "stable_for_fermi_levels_eV": [0.0, 1.1], "net_spin_μB": 0, "structure": "One Ga lies on a 4-fold site of Si, with 4 Ge at 2.40 to 2.43 Å. One O lies between the sites, with 1 Si at 1.60 Å and 1 Ge at 1.80 Å. Those two atoms are 3.58 Å apart. Of the host's other atoms, these have drawn apart: Ge–Si from 2.40 to 3.22 Å.", "energy_eV": {"HSE06": -3713.069}, "of_which_Kumagai_Oba_correction_eV": 0.066, "nearest_atoms": ["Ga -1.20 -1.18 0.60", "O 1.20 1.18 -0.60", "Si 1.85 1.87 0.70", "Ge -0.03 -0.01 -1.13", "Ge -2.56 0.28 1.97", "Ge 0.26 -2.54 1.97", "Ge -2.57 -2.55 -0.86", "Ge 3.17 3.19 -0.76", "Si 1.57 -1.25 -2.35", "Si -1.27 1.60 -2.34", "Ge 3.04 0.27 2.01", "Ge 0.24 3.05 2.00"]}], "search": {"charges_tried": [-3, -2, -1, 0, 1, 2, 3], "r2SCAN_relaxations_in_the_small_cell": 392, "r2SCAN_relaxations_in_the_main_cell": 28, "HSE06_relaxations": 3}, "host_crystal": {"lattice": "relaxed in r²SCAN", "primitive_cell_Å": ["2.7725 -2.7725 0.0000", "-2.7725 0.0000 -2.7724", "2.7725 2.7725 0.0000"], "atoms_Å": ["Ge 2.7725 2.7725 0.0000", "Si 1.3863 -1.3863 -1.3862"], "static_permittivity_in_r2SCAN_xx_yy_zz": [13.0, 13.0, 13.0], "supercells": {"small": {"atoms": 64, "nearest_image_Å": 11.1}, "main": {"atoms": 216, "nearest_image_Å": 16.6, "matrix": [[3, 6, 3], [3, 0, 3], [3, 0, -3]], "k_point": [0.23, -0.23, -0.25]}, "large": {"atoms": 512, "nearest_image_Å": 22.2}}}, "run_times": ["search of many r²SCAN relaxations, four at a time, in the small cell, 12 runs (64 to 65 atoms): 450 to 2,127 s each on 16 vCPUs (AMD EPYC).", "r²SCAN relaxation, in the main cell, 29 runs: 5 to 17 s each on one H100.", "HSE06 band edges, in the primitive cell (2 atoms): 12 s on 32 vCPUs (AMD EPYC).", "r²SCAN band edges, in the primitive cell, 2 runs (2 atoms): 7 to 19 s each on 32 vCPUs (AMD EPYC).", "HSE06 relaxation, in the main cell, 4 runs: 10 to 37 s each on one H100.", "r²SCAN single point, in the main cell on 2×2×2 k-points, 9 runs: 7 to 13 s each on one H100.", "r²SCAN single point, in the main cell, 3 runs: 4 to 6 s each on one H100.", "r²SCAN relaxation, in the large cell, 2 runs: 13 to 17 s each on one H100."]}